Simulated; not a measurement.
{"formula": "Mg3Te2Se", "space_group": "Cc", "property": "point defect", "of": {"defect": "interstitial Mg"}, "method": {"name": "HSE06 supercell at one k-point, with the atoms held where r²SCAN+rVV10 left them after a search in PBEsol, and corrected for its size", "program": "VASP 6.6.1, with our DFT code for the band gap and the permittivities, and pydefect 0.10.1 for the correction"}, "notes": ["Charges from +2 to 0 were calculated, in a supercell of 48 atoms whose images lie 11.7 Å apart. There, at one mean-value k-point, away from Γ, VASP relaxed seven defect structures with PBEsol, and then, with r²SCAN+rVV10, the best at each charge that the defect held. A relaxation stops, often at its first step in the second functional, once it is predicted to gain under 4 meV more in the first or 8 meV in the second, and that gain is counted. One that runs out of steps may have up to 50 meV left. The size correction (after Kumagai and Oba) uses a static permittivity of 7.1.", "Only its likeliest places were calculated, so a lower one may have been missed. Only the nearest neighbours are listed, so longer bonds may be left out.", "The remaining notes are on the crystal's structure and ground state.", "The gap in r²SCAN+rVV10 is typically 20 to 30% too narrow, by our tests.", "With spin–orbit coupling a gap in r²SCAN+rVV10 is usually too narrow, so it needn't be nearer the real one than the gap without."], "caution": "Some of these results are doubtful; see the notes after them.", "structure": {"cell": {"a": 7.672, "b": 13.301, "c": 7.658, "beta": 109.33}, "sites": [["Mg", "4a", 0, 0.0735, 0], ["Mg", "4a", 0.0055, 0.239, 0.5225], ["Mg", "4a", 0.0302, 0.416, 0.023], ["Te", "4a", 0.3851, 0.0843, 0.1393], ["Te", "4a", 0.3874, 0.254, 0.6392], ["Se", "4a", 0.3868, 0.4202, 0.1406]], "relaxed_in": "r²SCAN+rVV10", "starting_structure": "a calculated one from the Alexandria database"}, "values": {"host_band_gap_eV": 3.2, "stable_charges": [2, 1, 0], "further_charges_may_be_stable": true, "transition_levels": [{"charges": "+2/+1", "above_valence_band_eV": 2.53, "below_conduction_band_eV": 0.67}, {"charges": "+1/0", "above_valence_band_eV": 2.74, "below_conduction_band_eV": 0.47}]}, "ground_state": {"method": "r²SCAN+rVV10", "program": "our DFT code", "energy_above_hull_meV_per_atom": 18, "magnetic_order": "none"}, "notes_on_the_results": {"notes": ["VASP then ran HSE06 on three of the defect's structures and on the perfect cell, with the atoms held. Those are the states that were stable in r²SCAN or might become so, and the hybrid hasn't tested any other charge. The valence-band top is the perfect cell's highest level, moved by r²SCAN's step from its k-point to the true top, and the gap of 3.2 eV is HSE06's by our DFT code. These values leave out spin–orbit coupling, which narrows the ground state's gap by 0.19 eV.", "As the Fermi level rises through the gap, the defect's charge goes from +2 to +1, then 0. (+2/+1) lies 2.53 eV above the valence-band top and 0.67 eV below the conduction-band bottom. (+1/0) lies 2.74 eV above the valence-band top and 0.47 eV below the conduction-band bottom. No negative state was found to be stable in the gap.", "Counting from the valence-band top, the study from r²SCAN+rVV10's energies, in the same gap, has (+2/+1) at 2.52 eV; (+1/0) at 2.82 eV.", "At a charge of +2, it has 1 Se at 2.58 Å and 3 Te at 2.74 Å. At a charge of +1, with one unpaired electron and 43% of the atoms' spin on one Mg, it has 4 Te at 2.86 to 3.15 Å, 4 Mg at 2.91 to 3.03 Å and 2 Se at 3.19 to 3.44 Å. At a charge of 0, it has 4 Mg at 2.76 to 2.95 Å and 4 Te at 2.82 to 3.25 Å.", "No run was made at a negative charge, since the search stops where PBEsol shows no level of the defect's own for more electrons, so such a state isn't ruled out.", "The charge +1 is stable by only 0.11 eV, which is within this method's error, so it may not be stable at all. HSE06 often makes so wide a gap too narrow, by a few tenths of an eV or, in the widest, by over 2 eV, so levels may lie further from one edge or both than is given, and one just inside the true gap may be missed."], "on_the_method": {"known_error": "This sort of defect wasn't checked systematically, but donors' levels deeper than 0.1 eV were 0.3 eV from measured ones on average, and anion vacancies' 0.5 eV."}}, "run_times": {"this_property": ["Our DFT code, r²SCAN single point, 2 runs (12 atoms): 9 s (3×3×3 k-mesh) and 24 s (5×5×5 k-mesh) on 4 vCPUs (AMD EPYC).", "Our DFT code, r²SCAN single point with band energies (12 atoms, 3×3×3 k-mesh, bands at 72 k-points): 13 s on 16 vCPUs (AMD EPYC).", "Our DFT code, r²SCAN single point with band energies (12 atoms, 3×3×3 k-mesh, bands at 13 k-points): 17 s on 4 vCPUs (AMD EPYC).", "Our DFT code, HSE06 single point with band energies (12 atoms, 20 k-points, bands at 2 k-points): 1.7 min on 16 vCPUs (AMD EPYC).", "Our DFT code, r²SCAN single point with band energies (12 atoms, 4×4×4 k-mesh, bands at 4 k-points): 24 s on 4 vCPUs (AMD EPYC).", "Our DFT code, r²SCAN DFPT Γ-point phonons, permittivity and Born charges with their ground state (12 atoms, 3×3×3 k-mesh, further k-points of its own for the field's response): 80 s on 16 vCPUs (AMD EPYC).", "pydefect, finite-size charge corrections, 15 runs: 2 to 3 s each on 4 vCPUs (AMD EPYC), summing to 39 s.", "Its runs, timed or not, include those on the perfect crystal, and the semilocal search for the defect's structures."]}}